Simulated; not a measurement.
{"formula": "NiRh3B2", "space_group": "C2/m", "property": "relaxed structure and formation energy", "method": {"name": "r²SCAN", "program": "dft", "known_error": "On alloys and other crystals with few anions or none in our tests, it missed measured formation enthalpies by 0.05 eV per atom and volumes by 1.5% on average. Its competing phases and elements may have used any of our builds. Put on one zero, their energies agreed within 0.13 meV per atom in nine of ten, but about one magnetic run in fifty ended in another state."}, "notes": ["The hull is built from a list of measured and predicted phases of these elements, in the same method. Most of those were relaxed by a learned potential and then loosely by DFT, which in a few left the potential's cell as it was.", "In our tests the cohesive energies of 22 transition metals missed by 0.4 eV per atom on average, and a compound carries its elements' errors in proportion.", "The states at the Fermi level are averaged over about 0.1 eV.", "A label such as Rh1 counts that element's sites, in the structure's order.", "The formation energy is relative to ferromagnetic fcc Ni, fcc Rh and α-rhombohedral B.", "Our list of phases has no other structure of this formula, so none was compared."], "values": {"formation_energy_eV_per_atom": -0.303, "energy_above_hull_meV_per_atom": 13, "cohesive_energy_eV_per_atom": 5.86, "band_gap_eV": 0.0, "states_at_fermi_level_per_eV_per_atom": 0.57, "unenhanced_sommerfeld_coefficient_mJ_per_K2_per_mol_of_atoms": 1.35, "density_g_per_cm3": 9.55, "volume_Å3_per_atom": 11.27, "magnetic_order": "none", "dimensions_of_bonding": 3, "is_polar": false, "nearest_neighbours_Å": {"Ni–B": 2.06, "Rh–B": 2.11}, "neighbours": {"Ni": "4 B (2 at 2.06, 1 at 2.07 and 1 at 2.49 Å), 1 Ni at 2.35 Å and 5 Rh (2 at 2.51 and 3 at 2.54 Å) [NiB₄ tetrahedron, uneven bonds, angles 105 to 119°]", "Rh1": "3 B at 2.13 Å, 1 Ni at 2.54 Å and 7 Rh at 2.73 to 2.98 Å", "Rh2": "4 B (3 at 2.14 and 1 at 2.24 Å), 2 Ni at 2.51 Å and 4 Rh (1 at 2.72, 2 at 2.73 and 1 at 2.74 Å) [RhB₄ tetrahedron, angles 100 to 122°]", "Rh3": "3 B (2 at 2.11 and 1 at 2.15 Å), 2 Ni at 2.54 Å and 6 Rh at 2.72 to 2.98 Å", "B1": "2 Ni at 2.07 and 2.49 Å and 5 Rh (2 at 2.11 and 3 at 2.14 Å)", "B2": "2 Ni at 2.06 Å and 5 Rh (3 at 2.13, 1 at 2.15 and 1 at 2.24 Å)"}, "lowest_mixture_of_other_formulas": [{"formula": "Rh2B", "space_group": "P2_1/m", "share_of_atoms": 0.5, "formation_energy_eV_per_atom": -0.316, "structure_is_from": "our own calculations"}, {"formula": "Rh3B2", "space_group": "P6_3/mmc", "share_of_atoms": 0.278, "formation_energy_eV_per_atom": -0.376, "structure_is_from": "our own calculations"}, {"formula": "Ni3B", "space_group": "Pnma", "share_of_atoms": 0.222, "formation_energy_eV_per_atom": -0.241, "structure_is_from": "the Materials Project"}], "energy_above_that_mixture_meV_per_atom": 13}, "structure": {"cell": {"a": 11.962, "b": 3.265, "c": 7.518, "beta": 112.85}, "sites": [["Ni", "4i", 0.0606, 0, 0.1657], ["Rh", "4i", 0.1681, 0, 0.5316], ["Rh", "4i", 0.3084, 0, 0.9184], ["Rh", "4i", 0.452, 0, 0.3017], ["B", "4i", 0.1223, 0, 0.8856], ["B", "4i", 0.361, 0, 0.6633]], "relaxed_in": "r²SCAN", "before_relaxation": {"source": "a calculated one from the Alexandria database", "space_group": "C2/m", "cell": {"a": 12.072, "b": 3.254, "c": 7.758, "beta": 114.17}, "sites": [["Ni", "4i", 0.0596, 0, 0.1658], ["Rh", "4i", 0.1669, 0, 0.5285], ["Rh", "4i", 0.307, 0, 0.9159], ["Rh", "4i", 0.4497, 0, 0.301], ["B", "4i", 0.1224, 0, 0.8898], ["B", "4i", 0.3609, 0, 0.6662]]}}, "notes_on_the_results": {"notes": ["DFT reaches this structure both by itself and after a learned potential has taken the relaxation's first steps. No distortion of lower symmetry was looked for, except any that an order of spins or orbitals brings, so the crystal may be unstable against one.", "No lower state came from starting with parallel or opposed spins."]}, "run_times": {"relaxation_and_ground_state": ["The learned potential PET-OMat, first guess at the structure, which DFT may not use (12 atoms): 10 s on 4 vCPUs (Intel Xeon).", "r²SCAN single point, 8 runs: from 9 s (12 atoms, 288 k-points, light settings) to 3.7 min (24 atoms, 144 k-points, spin-polarised, light settings) on 4 vCPUs, summing to 6.3 min.", "r²SCAN single point, 4 runs (spin-polarised, light settings): from 10 s (12 atoms, 288 k-points) to 29 s (24 atoms, 144 k-points) on 16 vCPUs, summing to 89 s.", "r²SCAN single point (24 atoms, 144 k-points, spin-polarised, light settings): 4 s on one H100 GPU.", "r²SCAN relaxation, 2 runs (12 atoms): 25 s (108 k-points, 6 steps) and 1.7 min (300 k-points, 7 steps) on 4 vCPUs.", "r²SCAN relaxation (12 atoms, 756 k-points, 5 steps): 4 s on one H100 GPU.", "r²SCAN single point with band energies (12 atoms, 384 k-points, bands at 447 k-points): 63 s on 4 vCPUs (Intel Xeon Platinum 8259CL).", "Together these used 62 vCPU-minutes and 8 s of an H100."]}}